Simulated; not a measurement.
{"material": "amorphous Ti₀.₈Sc₀.₂O₁.₃₈N₀.₃₅ on GaN", "family": "amorphous insulators on GaN and silicon carbide", "design": {"channel": "GaN", "host": "Ti", "guest": "Sc", "share": 0.2, "nitrogen": 0.2}, "what": "one cell of amorphous Ti₀.₈Sc₀.₂O₁.₃₈N₀.₃₅", "formula": "Sc8Ti32N14O55", "method": "Quenched from the melt with the learned potential PET-MAD, which also gave the vibrations, and relaxed with its cell in r²SCAN (our DFT code). The gap with vibrations is from one snapshot, so its difference from the gap at rest is noisy. A gap is at Γ. It passes over one filled level for every 20 anions, and up to as many empty ones that are spread over fewer than ten atoms. The optical permittivity is from r²SCAN in VASP.", "check_against_measurements": {"summary": "Barriers for holes were compared with 18 photoemission values from three groups, mostly of simple oxides on GaN. A change of insulator within one group's values was 0.63 eV off, against 1.03 eV for predicting no change, but among the metal oxides alone it was hardly better than predicting no change. Barriers for electrons failed the same check (1.6 eV off, no better than no change), and oxynitrides, the interface's own dipole and the other properties are unchecked.", "properties": {"barrier for holes": {"bar": "missed, with an error in a change of 0.63 eV, where 0.5 was allowed and predicting no change gives 1.03", "least_change_taken_as_resolved": "0.65 eV"}}, "failed": {"barrier for electrons": "an error in a change of 1.63 eV, against a bar of 0.50 and 1.60 for predicting no change"}}, "known_limit": "Against 12 measured cases on GaN and SiC, ten of this method's conduction edges were within about 0.8 eV, as often high as low. MgO's was about 3 eV too low, and that of an oxide of Al and Ti 1.5 eV too high. So a change in the barrier for electrons between insulators was no better than predicting none.", "caveats": ["By our own rule, a cell is partly crystallised if its cations' strongest Bragg peak is over half a perfect crystal's. Glassy ones have 0.15 to 0.4 of it, and some lie between.", "The hybrid's gaps of these glasses can miss those of real films by about 2 eV either way. Silica's is 9.9 eV against a measured 8.9 (Afanas'ev and Stesmans, 2000), and MgO's barriers on GaN are 2.3 eV for holes and 0.1 for electrons, against a measured 1.2 and 2.8 (Supardan and colleagues, 2019)."], "quench_ps": 14.4, "partly_crystallised": false, "gap_ev": {"r2scan": 2.617, "hse06": 3.556, "dielectric_dependent_pbe0": 3.824, "dielectric_dependent_pbe0_with_vibrations": 3.495}, "cations": {"Sc": {"anions_around": 6.0, "median_bond_angstrom": 2.122}, "Ti": {"anions_around": 5.344, "median_bond_angstrom": 1.94}}, "largest_force_left_ev_angstrom": 0.017, "structure_from_learned_potential": {"lattice_angstrom": [[11.118, 0.0, 0.0], [0.0, 11.118, 0.0], [0.0, 0.0, 11.118]], "sites_fractional": [["O", 0.5664, 0.0623, 0.9597], ["O", 0.7916, 0.7145, 0.1243], ["O", 0.2685, 0.7053, 0.38], ["O", 0.3301, 0.6618, 0.5986], ["N", 0.4221, 0.5226, 0.4451], ["O", 0.2328, 0.2829, 0.0016], ["Ti", 0.6941, 0.1627, 0.0487], ["Ti", 0.206, 0.9949, 0.7849], ["Ti", 0.5598, 0.3902, 0.072], ["O", 0.8977, 0.5094, 0.1157], ["Ti", 0.2922, 0.2809, 0.6685], ["O", 0.6987, 0.3211, 0.9934], ["N", 0.7367, 0.2282, 0.5084], ["Ti", 0.2857, 0.4173, 0.9106], ["Ti", 0.5279, 0.0315, 0.7944], ["O", 0.055, 0.8417, 0.4832], ["Ti", 0.7242, 0.2435, 0.3347], ["Ti", 0.6175, 0.945, 0.4094], ["N", 0.255, 0.421, 0.5782], ["O", 0.9441, 0.0718, 0.5661], ["Sc", 0.7819, 0.0982, 0.6521], ["Ti", 0.4508, 0.6845, 0.3835], ["Ti", 0.2034, 0.051, 0.3045], ["O", 0.2531, 0.5121, 0.0446], ["N", 0.3719, 0.0592, 0.7591], ["N", 0.2888, 0.1875, 0.2738], ["Ti", 0.9112, 0.6333, 0.5056], ["O", 0.9693, 0.3209, 0.9322], ["O", 0.4356, 0.4119, 0.2058], ["N", 0.8349, 0.503, 0.5873], ["Sc", 0.0071, 0.4736, 0.2605], ["O", 0.7128, 0.9608, 0.5416], ["O", 0.2205, 0.0274, 0.9492], ["O", 0.8087, 0.9423, 0.7663], ["Ti", 0.5257, 0.4421, 0.3337], ["O", 0.9663, 0.859, 0.04], ["Sc", 0.1018, 0.4626, 0.6772], ["N", 0.0325, 0.083, 0.3262], ["O", 0.883, 0.5873, 0.3511], ["Sc", 0.2496, 0.3421, 0.1819], ["N", 0.1921, 0.483, 0.3022], ["O", 0.8102, 0.1953, 0.1785], ["O", 0.4388, 0.9967, 0.1807], ["Ti", 0.0972, 0.2107, 0.9244], ["Ti", 0.5539, 0.9466, 0.0888], ["Ti", 0.9637, 0.9716, 0.4334], ["Sc", 0.4665, 0.1421, 0.284], ["O", 0.746, 0.4501, 0.8161], ["O", 0.2124, 0.7614, 0.0382], ["O", 0.7399, 0.6889, 0.758], ["Ti", 0.4265, 0.7601, 0.7104], ["N", 0.2656, 0.96, 0.4352], ["Ti", 0.1864, 0.6964, 0.886], ["Ti", 0.0533, 0.1754, 0.6648], ["O", 0.5628, 0.2199, 0.1368], ["O", 0.5279, 0.7988, 0.4627], ["O", 0.1337, 0.8424, 0.8296], ["O", 0.4876, 0.0339, 0.4499], ["O", 0.2926, 0.881, 0.6473], ["O", 0.0249, 0.6404, 0.9234], ["O", 0.0619, 0.3142, 0.1814], ["O", 0.0585, 0.6528, 0.1874], ["Ti", 0.4167, 0.5068, 0.6267], ["Sc", 0.7581, 0.5522, 0.2196], ["O", 0.6617, 0.0843, 0.3159], ["O", 0.6151, 0.5521, 0.0839], ["O", 0.5263, 0.8021, 0.0191], ["O", 0.4147, 0.6939, 0.2106], ["O", 0.3922, 0.3848, 0.7555], ["Ti", 0.9759, 0.1788, 0.196], ["O", 0.5483, 0.2823, 0.3932], ["Sc", 0.8972, 0.9944, 0.9227], ["Ti", 0.5626, 0.7022, 0.1414], ["O", 0.0804, 0.5909, 0.5353], ["O", 0.3509, 0.7343, 0.8441], ["Ti", 0.576, 0.2597, 0.5698], ["O", 0.8506, 0.908, 0.3309], ["O", 0.6787, 0.3944, 0.2564], ["O", 0.5811, 0.4186, 0.6063], ["O", 0.1814, 0.9371, 0.1862], ["Ti", 0.3495, 0.0405, 0.5716], ["O", 0.8639, 0.2591, 0.7079], ["N", 0.0429, 0.0828, 0.8111], ["Ti", 0.2314, 0.5402, 0.45], ["N", 0.1571, 0.2986, 0.7801], ["Ti", 0.2178, 0.8199, 0.5021], ["O", 0.7481, 0.9854, 0.0699], ["O", 0.0298, 0.3249, 0.5673], ["O", 0.526, 0.6143, 0.703], ["O", 0.6094, 0.1509, 0.7015], ["O", 0.2067, 0.5403, 0.8092], ["Ti", 0.6983, 0.5427, 0.6993], ["Ti", 0.8244, 0.3094, 0.8655], ["Ti", 0.7228, 0.8329, 0.6794], ["Ti", 0.7885, 0.8699, 0.1847], ["O", 0.5957, 0.6066, 0.3133], ["Sc", 0.2382, 0.6376, 0.1806], ["N", 0.6279, 0.8497, 0.2289], ["O", 0.8203, 0.7558, 0.5526], ["O", 0.0134, 0.0991, 0.0535], ["O", 0.4479, 0.3997, 0.9661], ["O", 0.4134, 0.2087, 0.569], ["Ti", 0.9545, 0.6644, 0.064], ["Ti", 0.1358, 0.9129, 0.0388], ["O", 0.7941, 0.1448, 0.9047], ["N", 0.1989, 0.1147, 0.6195], ["Ti", 0.87, 0.3439, 0.5338], ["N", 0.5574, 0.8764, 0.7253], ["O", 0.8832, 0.3321, 0.3629]]}, "structure_after_r2scan": {"lattice_angstrom": [[11.177, -0.234, -0.131], [-0.234, 11.176, 0.193], [-0.131, 0.193, 10.999]], "sites_fractional": [["O", 0.567, 0.0509, 0.9614], ["O", 0.7856, 0.7193, 0.1439], ["O", 0.2888, 0.7167, 0.3758], ["O", 0.3416, 0.6257, 0.6115], ["N", 0.4322, 0.5281, 0.4381], ["O", 0.2151, 0.3127, 0.002], ["Ti", 0.6879, 0.1617, 0.0463], ["Ti", 0.1997, 0.0082, 0.803], ["Ti", 0.5585, 0.3859, 0.0724], ["O", 0.9017, 0.5231, 0.1248], ["Ti", 0.2864, 0.2847, 0.6591], ["O", 0.6875, 0.3196, 0.9846], ["N", 0.7363, 0.2267, 0.4974], ["Ti", 0.2841, 0.4317, 0.8992], ["Ti", 0.5281, 0.0167, 0.7962], ["O", 0.0308, 0.8096, 0.5211], ["Ti", 0.7052, 0.2323, 0.3285], ["Ti", 0.5955, 0.9352, 0.4213], ["N", 0.247, 0.4022, 0.553], ["O", 0.9446, 0.0615, 0.5668], ["Sc", 0.7814, 0.0945, 0.6429], ["Ti", 0.4749, 0.682, 0.3711], ["Ti", 0.181, 0.0538, 0.2926], ["O", 0.2615, 0.554, 0.011], ["N", 0.3697, 0.0214, 0.7517], ["N", 0.2833, 0.184, 0.2681], ["Ti", 0.9242, 0.6598, 0.5103], ["O", 0.9613, 0.3374, 0.9204], ["O", 0.4322, 0.4075, 0.2062], ["N", 0.8894, 0.5124, 0.6054], ["Sc", 0.0198, 0.4957, 0.2707], ["O", 0.7035, 0.9504, 0.5465], ["O", 0.2134, 0.0469, 0.9614], ["O", 0.8073, 0.951, 0.7716], ["Ti", 0.5225, 0.4306, 0.3376], ["O", 0.9747, 0.8662, 0.0316], ["Sc", 0.0917, 0.4642, 0.6542], ["N", 0.0206, 0.0927, 0.3186], ["O", 0.8965, 0.617, 0.3589], ["Sc", 0.245, 0.3442, 0.1892], ["N", 0.2076, 0.4968, 0.2893], ["O", 0.8004, 0.2034, 0.1841], ["O", 0.4346, 0.9781, 0.1778], ["Ti", 0.083, 0.2308, 0.9207], ["Ti", 0.5592, 0.9369, 0.1003], ["Ti", 0.9918, 0.969, 0.4455], ["Sc", 0.4531, 0.1269, 0.2742], ["O", 0.7433, 0.4486, 0.7955], ["O", 0.24, 0.7752, 0.0371], ["O", 0.7621, 0.699, 0.7994], ["Ti", 0.4314, 0.754, 0.6931], ["N", 0.1899, 0.9615, 0.4408], ["Ti", 0.2002, 0.6811, 0.8939], ["Ti", 0.0485, 0.1767, 0.6659], ["O", 0.5551, 0.2118, 0.1334], ["O", 0.5208, 0.7894, 0.4831], ["O", 0.1533, 0.855, 0.8377], ["O", 0.457, 0.0181, 0.4468], ["O", 0.3116, 0.8539, 0.6051], ["O", 0.0354, 0.6552, 0.9339], ["O", 0.0573, 0.3325, 0.1959], ["O", 0.0691, 0.6703, 0.1857], ["Ti", 0.4464, 0.5051, 0.625], ["Sc", 0.7701, 0.5328, 0.2431], ["O", 0.6444, 0.0739, 0.3185], ["O", 0.628, 0.5429, 0.0829], ["O", 0.5508, 0.7972, 0.0218], ["O", 0.4358, 0.6775, 0.2007], ["O", 0.3855, 0.3964, 0.7502], ["Ti", 0.9669, 0.1954, 0.1937], ["O", 0.5346, 0.2633, 0.3868], ["Sc", 0.8963, 0.0055, 0.9317], ["Ti", 0.5909, 0.689, 0.1385], ["O", 0.1065, 0.5991, 0.5129], ["O", 0.3554, 0.7254, 0.8271], ["Ti", 0.5712, 0.245, 0.5611], ["O", 0.8711, 0.8954, 0.3527], ["O", 0.6622, 0.384, 0.249], ["O", 0.5812, 0.4007, 0.5819], ["O", 0.1717, 0.9306, 0.1888], ["Ti", 0.3304, 0.0342, 0.5731], ["O", 0.8592, 0.2558, 0.7021], ["N", 0.0308, 0.092, 0.8164], ["Ti", 0.2501, 0.539, 0.445], ["N", 0.1498, 0.3028, 0.7672], ["Ti", 0.1998, 0.8028, 0.4902], ["O", 0.7448, 0.9858, 0.094], ["O", 0.019, 0.317, 0.5491], ["O", 0.5605, 0.6148, 0.6828], ["O", 0.6091, 0.1352, 0.6967], ["O", 0.1893, 0.5429, 0.7954], ["Ti", 0.7374, 0.5805, 0.6981], ["Ti", 0.8146, 0.3136, 0.8538], ["Ti", 0.7222, 0.8326, 0.6959], ["Ti", 0.7835, 0.8681, 0.2148], ["O", 0.6131, 0.5945, 0.3175], ["Sc", 0.2541, 0.6556, 0.1798], ["N", 0.6242, 0.8403, 0.2569], ["O", 0.7831, 0.7177, 0.574], ["O", 0.0024, 0.1259, 0.052], ["O", 0.4398, 0.4056, 0.9686], ["O", 0.4059, 0.1976, 0.5775], ["Ti", 0.9551, 0.6768, 0.0683], ["Ti", 0.1445, 0.904, 0.0338], ["O", 0.7876, 0.1484, 0.9102], ["N", 0.1922, 0.111, 0.6305], ["Ti", 0.8669, 0.3581, 0.5282], ["N", 0.5654, 0.8647, 0.7387], ["O", 0.8663, 0.3872, 0.359]]}, "run_times": ["r²SCAN and HSE06 on the channel's crystal in our DFT code (4 atoms): 11 s on 16 vCPUs (Intel Xeon).", "melt, quench and vibrations of the glass with PET-MAD, 6 runs (109 atoms): 1,769 to 2,134 s each on 4 vCPUs (AMD EPYC).", "r²SCAN relaxation of the glass in our DFT code, 6 runs (109 atoms): 274 to 706 s each on 16 vCPUs (Intel Xeon).", "levels of the glass in our DFT code, once with HSE06 and twice with dielectric-dependent PBE0, 6 runs (109 atoms): 483 to 839 s each on 16 vCPUs (Intel Xeon).", "melt and quench of the insulator on the channel with PET-MAD, 10 runs (288 atoms): 1,456 to 1,763 s each on 16 vCPUs (AMD EPYC).", "r²SCAN relaxation of the stack in our DFT code, 10 runs (378 atoms): 336 to 962 s each on 16 vCPUs (AMD EPYC, Intel Xeon)."]}